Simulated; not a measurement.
{"formula": "SrGeO3", "space_group": "P2_12_12_1", "property": "infrared spectrum", "method": {"name": "r²SCAN, from the harmonic vibrations at Γ and the Born charges", "program": "dft", "known_error": "In our tests of r²SCAN on 200 measured infrared and Raman lines of 41 crystals, half of the frequencies were within 1.6% and nine in ten within 7%, soft ones worst, but no intensity was compared with a measurement."}, "notes": ["By symmetry, the optical modes are 15A, seen in Raman spectra alone; and 14B1 + 14B2 + 14B3, seen in both Raman and infrared spectra.", "Only a few kinds of bond are examined in naming a mode's motion, so it may also stretch others.", "The lines are at their harmonic, transverse frequencies. Stability away from Γ wasn't calculated. Intensities are areas, averaged over directions and for a mole of the formula as it's written. A relative one has the largest as 100, and is null where symmetry forbids the line. Brackets give the direction of the field that is absorbed. Only the main shares of the kinetic energy are given.", "The remaining notes are on the crystal's structure and ground state.", "The gap in r²SCAN is typically 20 to 30% too narrow, by our tests."], "caution": "Some of these results are doubtful; see the notes after them.", "values": {"infrared_active_lines": 42, "strongest_line_cm-1": 284, "its_intensity_km_per_mol": 304, "total_intensity_km_per_mol": 2587, "highest_polar_longitudinal_frequency_cm-1": 854, "lines": [{"frequency_cm-1": 46, "symmetry": "B1 (∥ c)", "relative_intensity": 1, "raman_active": true, "kinetic_energy": "Ge 40%, Sr 36%, O 24%"}, {"frequency_cm-1": 50, "symmetry": "A", "relative_intensity": null, "raman_active": true, "kinetic_energy": "Sr 44%, Ge 37%, O 19%"}, {"frequency_cm-1": 83, "symmetry": "A", "relative_intensity": null, "raman_active": true, "kinetic_energy": "Sr 76%"}, {"frequency_cm-1": 90, "symmetry": "B2 (∥ b)", "relative_intensity": 5, "raman_active": true, "kinetic_energy": "Sr 76%, O 23%"}, {"frequency_cm-1": 94, "symmetry": "B1 (∥ c)", "relative_intensity": 0, "raman_active": true, "kinetic_energy": "Sr 92%"}, {"frequency_cm-1": 98, "symmetry": "B3 (∥ a)", "relative_intensity": 2, "raman_active": true, "kinetic_energy": "Sr 73%, Ge 17%"}, {"frequency_cm-1": 104, "symmetry": "B2 (∥ b)", "relative_intensity": 3, "raman_active": true, "kinetic_energy": "Sr 90%"}, {"frequency_cm-1": 110, "symmetry": "A", "relative_intensity": null, "raman_active": true, "kinetic_energy": "Sr 57%, Ge 23%, O 20%"}, {"frequency_cm-1": 114, "symmetry": "B2 (∥ b)", "relative_intensity": 0, "raman_active": true, "kinetic_energy": "Ge 70%, O 25%"}, {"frequency_cm-1": 115, "symmetry": "B3 (∥ a)", "relative_intensity": 15, "raman_active": true, "kinetic_energy": "Sr 61%, Ge 23%, O 16%"}, {"frequency_cm-1": 121, "symmetry": "A", "relative_intensity": null, "raman_active": true, "kinetic_energy": "Sr 72%, O 21%"}, {"frequency_cm-1": 127, "symmetry": "B1 (∥ c)", "relative_intensity": 14, "raman_active": true, "kinetic_energy": "Sr 53%, Ge 24%, O 22%"}, {"frequency_cm-1": 135, "symmetry": "B3 (∥ a)", "relative_intensity": 5, "raman_active": true, "kinetic_energy": "Sr 64%, O 23%"}, {"frequency_cm-1": 146, "symmetry": "B2 (∥ b)", "relative_intensity": 29, "raman_active": true, "kinetic_energy": "Sr 45%, O 38%, Ge 17%"}, {"frequency_cm-1": 163, "symmetry": "B1 (∥ c)", "relative_intensity": 19, "raman_active": true, "kinetic_energy": "Sr 63%, O 23%"}, {"frequency_cm-1": 163, "symmetry": "A", "relative_intensity": null, "raman_active": true, "kinetic_energy": "Ge 44%, O 35%, Sr 21%"}, {"frequency_cm-1": 164, "symmetry": "B3 (∥ a)", "relative_intensity": 0, "raman_active": true, "kinetic_energy": "O 40%, Ge 30%, Sr 30%"}, {"frequency_cm-1": 201, "symmetry": "B1 (∥ c)", "relative_intensity": 0, "raman_active": true, "kinetic_energy": "O 73%, Ge 23%"}, {"frequency_cm-1": 203, "symmetry": "A", "relative_intensity": null, "raman_active": true, "kinetic_energy": "O 59%, Ge 30%"}, {"frequency_cm-1": 210, "symmetry": "B2 (∥ b)", "relative_intensity": 7, "raman_active": true, "kinetic_energy": "O 63%, Sr 34%"}, {"frequency_cm-1": 211, "symmetry": "B3 (∥ a)", "relative_intensity": 2, "raman_active": true, "kinetic_energy": "O 72%, Ge 17%"}, {"frequency_cm-1": 215, "symmetry": "B2 (∥ b)", "relative_intensity": 0, "raman_active": true, "kinetic_energy": "O 53%, Ge 45%"}, {"frequency_cm-1": 226, "symmetry": "B1 (∥ c)", "relative_intensity": 1, "raman_active": true, "kinetic_energy": "O 69%, Ge 27%"}, {"frequency_cm-1": 227, "symmetry": "A", "relative_intensity": null, "raman_active": true, "kinetic_energy": "O 74%, Ge 19%"}, {"frequency_cm-1": 234, "symmetry": "B3 (∥ a)", "relative_intensity": 1, "raman_active": true, "kinetic_energy": "O 55%, Ge 37%"}, {"frequency_cm-1": 275, "symmetry": "B1 (∥ c)", "relative_intensity": 14, "raman_active": true, "kinetic_energy": "O 67%, Ge 32%"}, {"frequency_cm-1": 279, "symmetry": "B2 (∥ b)", "relative_intensity": 0, "raman_active": true, "kinetic_energy": "O 64%, Ge 32%"}, {"frequency_cm-1": 284, "symmetry": "B3 (∥ a)", "relative_intensity": 100, "raman_active": true, "kinetic_energy": "O 75%, Ge 24%"}, {"frequency_cm-1": 288, "symmetry": "A", "relative_intensity": null, "raman_active": true, "kinetic_energy": "O 89%"}, {"frequency_cm-1": 293, "symmetry": "B3 (∥ a)", "relative_intensity": 0, "raman_active": true, "kinetic_energy": "O 70%, Ge 29%"}, {"frequency_cm-1": 303, "symmetry": "A", "relative_intensity": null, "raman_active": true, "kinetic_energy": "O 66%, Ge 26%"}, {"frequency_cm-1": 313, "symmetry": "B1 (∥ c)", "relative_intensity": 55, "raman_active": true, "kinetic_energy": "O 84%, Ge 15%"}, {"frequency_cm-1": 338, "symmetry": "A", "relative_intensity": null, "raman_active": true, "kinetic_energy": "O 80%, Ge 18%"}, {"frequency_cm-1": 341, "symmetry": "B3 (∥ a)", "relative_intensity": 74, "raman_active": true, "kinetic_energy": "O 87%"}, {"frequency_cm-1": 341, "symmetry": "B2 (∥ b)", "relative_intensity": 17, "raman_active": true, "kinetic_energy": "O 96%"}, {"frequency_cm-1": 347, "symmetry": "B2 (∥ b)", "relative_intensity": 0, "raman_active": true, "kinetic_energy": "O 83%, Ge 17%"}, {"frequency_cm-1": 348, "symmetry": "B1 (∥ c)", "relative_intensity": 1, "raman_active": true, "kinetic_energy": "O 86%"}, {"frequency_cm-1": 351, "symmetry": "A", "relative_intensity": null, "raman_active": true, "kinetic_energy": "O 80%, Ge 19%"}, {"frequency_cm-1": 392, "symmetry": "B3 (∥ a)", "relative_intensity": 0, "raman_active": true, "kinetic_energy": "O 81%"}, {"frequency_cm-1": 401, "symmetry": "B2 (∥ b)", "relative_intensity": 41, "raman_active": true, "kinetic_energy": "O 79%, Ge 20%"}, {"frequency_cm-1": 410, "symmetry": "B1 (∥ c)", "relative_intensity": 0, "raman_active": true, "kinetic_energy": "O 77%, Ge 21%"}, {"frequency_cm-1": 493, "symmetry": "A", "relative_intensity": null, "raman_active": true, "kinetic_energy": "O 84%, Ge 16%", "motion": "stretches Ge–O"}, {"frequency_cm-1": 493, "symmetry": "B3 (∥ a)", "relative_intensity": 53, "raman_active": true, "kinetic_energy": "O 84%, Ge 16%", "motion": "stretches Ge–O"}, {"frequency_cm-1": 594, "symmetry": "B1 (∥ c)", "relative_intensity": 49, "raman_active": true, "kinetic_energy": "O 83%, Ge 17%", "motion": "stretches Ge–O"}, {"frequency_cm-1": 617, "symmetry": "B2 (∥ b)", "relative_intensity": 6, "raman_active": true, "kinetic_energy": "O 88%", "motion": "stretches Ge–O"}, {"frequency_cm-1": 685, "symmetry": "A", "relative_intensity": null, "raman_active": true, "kinetic_energy": "O 95%", "motion": "stretches Ge–O"}, {"frequency_cm-1": 685, "symmetry": "B3 (∥ a)", "relative_intensity": 70, "raman_active": true, "kinetic_energy": "O 95%", "motion": "stretches Ge–O"}, {"frequency_cm-1": 736, "symmetry": "B1 (∥ c)", "relative_intensity": 76, "raman_active": true, "kinetic_energy": "O 89%", "motion": "stretches Ge–O"}, {"frequency_cm-1": 764, "symmetry": "B2 (∥ b)", "relative_intensity": 91, "raman_active": true, "kinetic_energy": "O 85%, Ge 15%", "motion": "stretches Ge–O"}, {"frequency_cm-1": 781, "symmetry": "B2 (∥ b)", "relative_intensity": 25, "raman_active": true, "kinetic_energy": "O 94%", "motion": "stretches Ge–O"}, {"frequency_cm-1": 787, "symmetry": "A", "relative_intensity": null, "raman_active": true, "kinetic_energy": "O 88%", "motion": "stretches Ge–O"}, {"frequency_cm-1": 787, "symmetry": "B1 (∥ c)", "relative_intensity": 6, "raman_active": true, "kinetic_energy": "O 92%", "motion": "stretches Ge–O"}, {"frequency_cm-1": 792, "symmetry": "B3 (∥ a)", "relative_intensity": 5, "raman_active": true, "kinetic_energy": "O 90%", "motion": "stretches Ge–O"}, {"frequency_cm-1": 794, "symmetry": "A", "relative_intensity": null, "raman_active": true, "kinetic_energy": "O 80%, Ge 20%", "motion": "stretches Ge–O"}, {"frequency_cm-1": 796, "symmetry": "B1 (∥ c)", "relative_intensity": 25, "raman_active": true, "kinetic_energy": "O 85%, Ge 15%", "motion": "stretches Ge–O"}, {"frequency_cm-1": 810, "symmetry": "B2 (∥ b)", "relative_intensity": 35, "raman_active": true, "kinetic_energy": "O 81%, Ge 18%", "motion": "stretches Ge–O"}, {"frequency_cm-1": 813, "symmetry": "B3 (∥ a)", "relative_intensity": 0, "raman_active": true, "kinetic_energy": "O 78%, Ge 22%", "motion": "stretches Ge–O"}]}, "structure": {"cell": {"a": 4.379, "b": 5.532, "c": 12.379}, "sites": [["Sr", "4a", 0.2186, 0.1742, 0.3635], ["Ge", "4a", 0.1769, 0.8152, 0.5806], ["O", "4a", 0.2292, 0.2841, 0.9453], ["O", "4a", 0.2308, 0.1236, 0.585], ["O", "4a", 0.2523, 0.3805, 0.1855]], "relaxed_in": "r²SCAN", "starting_structure": "a guess, made by putting other elements into another crystal's structure, and relaxing or resizing it with learned potentials"}, "ground_state": {"method": "r²SCAN", "program": "dft", "energy_above_hull_meV_per_atom": 38, "magnetic_order": "none"}, "notes_on_the_results": {"notes": ["The second strongest line, at 764 cm⁻¹, is 91% as strong as the strongest, so a small error could make them change places.", "The Born charges, as means over directions and each element's atoms, are 2.47 for Sr, 3.09 for Ge and −1.85 for O. A line's dipole needn't follow from the mean Born charges, since their principal values run from −2.80 to −1.35 for O.", "The remaining notes are on the crystal's structure and ground state.", "The crystal lies 38 meV per atom above another structure of this formula, a measured one (COD 1530475) in space group P-1."]}, "run_times": {"this_property": ["r²SCAN DFPT Γ-point phonons, permittivity and Born charges with their ground state (20 atoms, 32 k-points, further k-points of its own for the field's response): 39 s on 16 vCPUs (AMD EPYC)."]}}